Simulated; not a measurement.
{"formula": "V2MnB2", "space_group": "P4/mbm", "property": "electric field gradients and quadrupole couplings", "method": {"name": "r²SCAN", "program": "dft", "known_error": "In our tests on 74 crystals, 83 quadrupole couplings of various elements lay typically 10% from the measured ones, and within 25% four times in five, though small ones can be far off."}, "notes": ["The gradients are for atoms at rest. Vzz is the tensor's principal value of largest size. A coupling is the size of eQVzz/h, for the isotope's tabulated quadrupole moment Q (Stone, IAEA, INDC(NDS)-0833, 2021)."], "caution": "Some of these results are doubtful; see the notes after them.", "structure": {"cell": {"a": 5.539, "c": 3.005}, "sites": [["V", "4g", 0.1769, 0.6769, 0], ["Mn", "2b", 0, 0, 0.5], ["B", "4h", 0.3854, 0.8854, 0.5]], "relaxed_in": "r²SCAN", "starting_structure": "a calculated one from the Alexandria database"}, "values": {"sites": {"V": {"Vzz_1e21_V_per_m2": -1.05, "asymmetry": 0.41, "isotope": "51V", "quadrupole_coupling_size_MHz": 1.32, "highest_NQR_line_MHz": 0.278}, "Mn": {"Vzz_1e21_V_per_m2": 2.88, "asymmetry": 0.0, "isotope": "55Mn", "quadrupole_coupling_size_MHz": 23.0, "highest_NQR_line_MHz": 6.91}, "B": {"Vzz_1e21_V_per_m2": -0.06, "asymmetry": 0.89, "Vzz_axis": "at right angles to c", "isotope": "11B", "quadrupole_coupling_size_MHz": 0.054, "highest_NQR_line_MHz": 0.03}}}, "ground_state": {"method": "r²SCAN", "program": "dft", "energy_above_hull_meV_per_atom": 47, "magnetic_order": "none"}, "notes_on_the_results": {"notes": ["By Löwdin's projections, B's p orbital along the axis of Vzz holds 0.98 electrons, and the two across it 0.92 each on average. These counts move charge from anions to cations, so they compare only between sites with like neighbours, and to about 0.03 electron. In our tests an imbalance of under 0.2 electron followed the gradient poorly.", "At V and Mn, a coarser mesh of k-points may change the gradient by up to a quarter, or by 0.04 × 10²¹ V/m² where it is small.", "Where the asymmetry is near 1, Vzz's sign and axis say little."]}, "run_times": {"this_property": ["r²SCAN single point with electric field gradients (10 atoms, 4,320 k-points): 14 s on 16 vCPUs (AMD EPYC).", "r²SCAN single point with electric field gradients (10 atoms, 1,920 k-points): 14 s on 4 vCPUs (AMD EPYC).", "r²SCAN single point (10 atoms, 980 k-points): 13 s on 4 vCPUs (AMD EPYC).", "Together these used 5.5 vCPU-minutes."]}}